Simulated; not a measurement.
{"formula": "AgIrF6", "space_group": "C2/m", "property": "Bader charges", "method": {"name": "r²SCAN, with Bader's analysis of the density", "program": "our DFT code", "known_error": "In our tests on over 100 crystals, our DFT code's and VASP's mean charges of an element differed by 0.01 e in the median, and by about 0.3 e at most, in perchlorates, where our DFT code's match a calculation with all the electrons."}, "notes": ["A Bader charge is not an oxidation state: in a salt it's usually smaller, and in an alloy it also counts how the atoms share the space.", "Our own script averages the atoms' charges, and gives any maximum of the density on a bond between two like atoms of a non-metal or metalloid to those atoms.", "The values leave out spin–orbit coupling.", "The remaining notes are on the crystal's structure and ground state.", "The magnetic orders were compared without spin–orbit coupling, which is strong on Ir, and can change which is lowest.", "r²SCAN can choose the wrong magnetic order, or give one to a crystal that really has none."], "caution": "The crystal's structure or ground state is in some doubt; see the notes after the results.", "structure": {"cell": {"a": 8.122, "b": 6.071, "c": 5.397, "beta": 115.39}, "sites": [["Ag", "2a", 0, 0, 0], ["Ir", "2d", 0, 0.5, 0.5], ["F", "4i", 0.2642, 0, 0.4788], ["F", "8j", 0.0803, 0.2794, 0.7806]], "relaxed_in": "r²SCAN", "starting_structure": "a calculated one from the Alexandria database"}, "values": {"mean_charges_e": {"Ag": 0.99, "Ir": 2.46, "F": -0.57}, "mean_basin_volumes_Å3": {"Ag": 18.9, "Ir": 11.1, "F": 14.8}}, "ground_state": {"method": "r²SCAN", "program": "our DFT code", "energy_above_hull_meV_per_atom": 12, "magnetic_order": "antiferromagnetic"}, "notes_on_the_results": {"notes": ["The remaining notes are on the crystal's structure and ground state.", "The crystal lies 12 meV per atom above another structure of this formula, one from OQMD in space group R-3.", "Without a U, the gap in r²SCAN of a compound with moments on an open d shell can be several times too narrow."]}, "run_times": {"this_property": ["Our DFT code, r²SCAN single point with Bader charges (16 atoms, 144 k-points, spin-polarised): 30 s on 16 vCPUs (AMD EPYC)."]}}